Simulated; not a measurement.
{"formula": "Li2MgW2O8", "space_group": "P-1", "property": "effective masses", "method": {"name": "r²SCAN without spin–orbit coupling or phonons, as the bare bands' conductivity masses, averaged over each edge's carriers at 300 K", "program": "The DFT code and BoltzTraP2 26.3.1"}, "notes": ["A carrier's mass is the harmonic mean over directions.", "The distance to the next band is the least at one k-point, among the states within 0.1 eV of the edge.", "Spin–orbit coupling on its heavy atoms can change the masses markedly.", "Coordinates of k are in the reciprocal axes of the conventional cell.", "The remaining notes are on the crystal's structure and ground state.", "In a wide-gap oxide of Ti, V, Nb, Ta, Mo or W, the gap in r²SCAN is typically 0 to 15% below the measured edge of absorption, by our tests."], "caution": "Some of these results are doubtful; see the notes after them.", "structure": {"cell": {"a": 4.92, "b": 5.618, "c": 5.861, "alpha": 108.92, "beta": 91.62, "gamma": 115.59}, "sites": [["Li", "2i", 0.4712, 0.9309, 0.2563], ["Mg", "1a", 0, 0, 0], ["W", "2i", 0.2351, 0.465, 0.6667], ["O", "2i", 0.013, 0.7512, 0.1899], ["O", "2i", 0.0502, 0.7214, 0.6675], ["O", "2i", 0.4536, 0.2751, 0.5432], ["O", "2i", 0.4689, 0.2414, 0.0792]], "relaxed_in": "r²SCAN", "starting_structure": "a calculated one from the Open Quantum Materials Database"}, "values": {"electron_mass_mₑ": 5.4, "electron_masses_by_direction_mₑ": {"along [01−1]": 3.4, "at 7° from [1−1−1]": 6.8, "at 21° from the normal to the bc plane": 8.8}, "electron_density_of_states_mass_mₑ": 8.2, "effective_density_of_conduction_states_at_300_K_per_cm3": 5.9e+20, "conduction_bottom_at": "near k = (0.18, −0.51, 0.54)", "distance_to_the_next_conduction_band_eV": 0.2, "hole_mass_mₑ": 3.5, "hole_masses_by_direction_mₑ": {"at 9° from [111]": 1.5, "at 17° from [11−1]": 9.5, "at 3° from [1−10]": 12}, "hole_density_of_states_mass_mₑ": 5.8, "effective_density_of_valence_states_at_300_K_per_cm3": 3.5e+20, "valence_top_at": "zone-boundary point k = (0, 0.5, 0)", "distance_to_the_next_valence_band_eV": 0.23}, "ground_state": {"method": "r²SCAN", "program": "dft", "energy_above_hull_meV_per_atom": 0, "magnetic_order": "none"}, "notes_on_the_results": {"on_the_method": {"known_error": "We have no test on bands as narrow as its electrons' and holes', whose masses depend strongly on the functional, and whose real carriers often hop as small polarons."}}, "run_times": {"this_property": ["r²SCAN single point with band energies, 4 runs (13 atoms, 80 k-points): from 6 s (bands at 320 k-points) to 12 s (bands at 304 k-points) on 16 vCPUs (Intel Xeon), summing to 37 s.", "r²SCAN single point with band energies (13 atoms, 80 k-points, bands at 1 k-point): 13 s on 4 vCPUs (Intel Xeon).", "BoltzTraP2, band interpolation and Boltzmann transport (13 atoms, 6 bands, 482 irreducible k-points): 6 s on 4 vCPUs (AMD EPYC).", "Together these used 11 vCPU-minutes."]}}